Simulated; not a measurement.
{"series": "Oxygen vacancies in amorphous In–Ga–Zn oxide (In:Ga:Zn = 1:1:4)", "what_changes": "the site, named by the metals about the O that was taken out", "about": "These values are gathered from the members' own records, and the series may have further members that aren't given here. A pair of members is compared in the methods that have both. The methods disagree on it if two put it in opposite orders, each by more than any stated margin, and it's otherwise too close to tell if one is within that margin. Signs are counted likewise. A percentage is null where the mean size is within the margin. Agreement between methods doesn't show that they're right.", "quantities": [{"quantity": "the level (+2/0) from the conduction edge, in eV", "methods_and_checks": ["Plane-wave PAW DFT, in periodic amorphous cells of about 72 metal atoms that a learned potential quenched and r²SCAN relaxed. r²SCAN found the structures, and the hybrids are single points there. DD-PBE0 has 1/ε∞ of exact exchange, and HISS is a double range-separated hybrid. \"HSE06, relaxed\" is no single point, but has each structure converged again in HSE06. At each charge DFT relaxed starting structures about the site, and for a full shell that stayed there a learned potential proposed more. The lowest form at the site was taken, which needn't be the lowest in the cell. Where hops were searched, it then settled, step by step, into any lower minimum that it reaches with its electrons kept, either over less than 0.2 eV or, if that minimum is no hop away, by a way no higher than its lowest hop. Values are for the settled form unless they say otherwise. A vacancy lies at that O site of the perfect film which is left over when all O are matched to those by the least movement, so it can move while trapped electrons stay on some of the same metals. An ionised one often settles at another site, and its main level then includes that move. Annealing, which wasn't done, would let an ionised one find lower sites and the glass close up further about it, and so raise its levels. A formation energy has the Fermi level at the conduction edge, counts O from ½O₂ and H from ½H₂ at rest, and has Kumagai and Oba's correction for a charge's images. A level (q/q′) is the Fermi level at which those charges tie. Levels are counted from the same method's conduction edge in the perfect cell, with its atoms at rest, so a negative one is in the gap and a positive one in the band. A site that has no such form, as one that traps nothing, has no value. From each method's conduction edge, 29 levels lay on average 0.57 eV higher in r²SCAN than in the RPA with G₀W₀'s edge, and 0.40 higher in HSE06 (19 and 14% of G₀W₀'s gap). DD-PBE0's and HISS's differed from the RPA's by 2 and 5% of it (root mean squares), though their gaps are 17% wider. In a larger sample r²SCAN's offset from the RPA was about 60% greater in Ga₂O₃ than in In-rich films, and HSE06's 35% (from seven and eight levels), so both probably understate a fall in levels with Ga. Shallow forms may ionise in a larger cell, and are commonest in films with little Ga. We found no measured thermodynamic level or formation energy of this defect in an amorphous film, so those and their trends with composition are unchecked. In crystalline ZnO, each method makes the vacancy deep, with no stable +1 charge, as is observed. Its filled level's depth there was 32% (1.0 eV) less than its absorption peak's energy in HSE06, which misses our bar of 0.8 eV, and 9 to 11% less in DD-PBE0 and HISS. With no bar set, 53 neutral vacancies' filled levels in amorphous InGaZnO₄ were compared with the mean optical depths of states in two sorts of transistor, which were put down to vacancies only by comparison with DFT. On average HSE06's were 17 and 31% too shallow, DD-PBE0's 36 and 13% too deep, and HISS's within 15%. HSE06's gap of amorphous InGaZnO₄ is 21% under measured ones, and DD-PBE0's and HISS's are 8 to 9% over."], "members": [{"member": "cell 1, site 103 (Zn4)", "r²SCAN": 0.35, "HSE06": 0.16, "DD-PBE0": -0.21, "HISS": -0.1, "HSE06, relaxed": 0.14}, {"member": "cell 1, site 131 (Zn4)", "HSE06": 0.35, "DD-PBE0": -0.02, "HISS": 0.13}, {"member": "cell 1, site 80 (InGaZn)", "note": "Its trapped form is shallow in r²SCAN.", "r²SCAN": 0.31, "HSE06": 0.12, "DD-PBE0": -0.26, "HISS": -0.21, "HSE06, relaxed": 0.1}, {"member": "cell 1, site 83 (Ga2Zn)", "r²SCAN": 0.68, "HSE06": 0.54, "DD-PBE0": 0.18, "HISS": 0.37, "HSE06, relaxed": 0.51}, {"member": "cell 2, site 110 (Zn4)", "note": "Its defect led to a lower form of the cell.", "r²SCAN": 0.88, "HSE06": 0.68, "DD-PBE0": 0.31, "HISS": 0.41, "HSE06, relaxed": 0.66}, {"member": "cell 2, site 119 (In2Zn2)", "note": "Its trapped form is shallow in r²SCAN.", "r²SCAN": 0.23, "HSE06": 0.0, "DD-PBE0": -0.37, "HISS": -0.27, "HSE06, relaxed": -0.03}, {"member": "cell 2, site 146 (InGaZn)", "note": "Its defect led to a lower form of the cell.", "r²SCAN": 0.39, "HSE06": 0.16, "DD-PBE0": -0.21, "HISS": -0.14, "HSE06, relaxed": 0.14}, {"member": "cell 2, site 98 (InGaZn2)", "r²SCAN": 0.35, "HSE06": 0.11, "DD-PBE0": -0.27, "HISS": -0.18, "HSE06, relaxed": 0.1}, {"member": "cell 3, site 113 (GaZn3)", "r²SCAN": 0.1, "HSE06": -0.11, "DD-PBE0": -0.49, "HISS": -0.4, "HSE06, relaxed": -0.13}, {"member": "cell 3, site 128 (InZn3)", "r²SCAN": 0.08, "HSE06": -0.15, "DD-PBE0": -0.52, "HISS": -0.45, "HSE06, relaxed": -0.18}, {"member": "cell 3, site 145 (GaZn2)", "r²SCAN": 0.61, "HSE06": 0.4, "DD-PBE0": 0.03, "HISS": 0.17, "HSE06, relaxed": 0.36}, {"member": "cell 3, site 83 (InGaZn)", "r²SCAN": 0.56, "HSE06": 0.38, "DD-PBE0": 0.0, "HISS": 0.11, "HSE06, relaxed": 0.34}, {"member": "cell 4, site 118 (GaZn2)", "r²SCAN": 0.4, "HSE06": 0.17, "DD-PBE0": -0.21, "HISS": -0.14, "HSE06, relaxed": 0.15}, {"member": "cell 4, site 125 (InZn3)", "r²SCAN": -0.09, "HSE06": -0.35, "DD-PBE0": -0.73, "HISS": -0.66, "HSE06, relaxed": -0.36}, {"member": "cell 4, site 130 (InGaZn)", "note": "Its defect led to a lower form of the cell.", "r²SCAN": -0.17, "HSE06": -0.41, "DD-PBE0": -0.79, "HISS": -0.68, "HSE06, relaxed": -0.43}, {"member": "cell 4, site 133 (Zn4)", "r²SCAN": 0.18, "HSE06": -0.03, "DD-PBE0": -0.44, "HISS": -0.5, "HSE06, relaxed": -0.05}, {"member": "cell 5, site 107 (InGaZn2)", "r²SCAN": 0.0, "HSE06": -0.21, "DD-PBE0": -0.58, "HISS": -0.48, "HSE06, relaxed": -0.22}, {"member": "cell 5, site 79 (Zn3)", "r²SCAN": 0.21, "HSE06": -0.01, "DD-PBE0": -0.39, "HISS": -0.3, "HSE06, relaxed": -0.03}, {"member": "cell 5, site 97 (GaZn2)", "r²SCAN": 0.1, "HSE06": -0.11, "DD-PBE0": -0.49, "HISS": -0.37, "HSE06, relaxed": -0.14}, {"member": "cell 5, site 98 (InZn3)", "r²SCAN": -0.22, "HSE06": -0.49, "DD-PBE0": -0.88, "HISS": -0.81, "HSE06, relaxed": -0.52}, {"member": "cell 6, site 102 (Zn4)", "r²SCAN": -0.57, "HSE06": -0.81, "DD-PBE0": -1.19, "HISS": -1.11, "HSE06, relaxed": -0.84}, {"member": "cell 6, site 108 (InZn2)", "r²SCAN": -0.1, "HSE06": -0.36, "DD-PBE0": -0.75, "HISS": -0.75, "HSE06, relaxed": -0.39}, {"member": "cell 6, site 118 (In2Zn2)", "r²SCAN": 0.53, "HSE06": 0.27, "DD-PBE0": -0.1, "HISS": 0.03, "HSE06, relaxed": 0.24}, {"member": "cell 6, site 94 (Ga2Zn2)", "r²SCAN": 0.66, "HSE06": 0.49, "DD-PBE0": 0.14, "HISS": 0.36, "HSE06, relaxed": 0.47}]}, {"quantity": "the level (+2/0) from the conduction edge once each charge has made the most downhill of its lowest few hops, if any, in eV", "methods_and_checks": ["Plane-wave PAW DFT, in periodic amorphous cells of about 72 metal atoms that a learned potential quenched and r²SCAN relaxed. r²SCAN found the structures, and the hybrids are single points there. DD-PBE0 has 1/ε∞ of exact exchange, and HISS is a double range-separated hybrid. \"HSE06, relaxed\" is no single point, but has each structure converged again in HSE06. At each charge DFT relaxed starting structures about the site, and for a full shell that stayed there a learned potential proposed more. The lowest form at the site was taken, which needn't be the lowest in the cell. Where hops were searched, it then settled, step by step, into any lower minimum that it reaches with its electrons kept, either over less than 0.2 eV or, if that minimum is no hop away, by a way no higher than its lowest hop. Values are for the settled form unless they say otherwise. A vacancy lies at that O site of the perfect film which is left over when all O are matched to those by the least movement, so it can move while trapped electrons stay on some of the same metals. An ionised one often settles at another site, and its main level then includes that move. Annealing, which wasn't done, would let an ionised one find lower sites and the glass close up further about it, and so raise its levels. A formation energy has the Fermi level at the conduction edge, counts O from ½O₂ and H from ½H₂ at rest, and has Kumagai and Oba's correction for a charge's images. A level (q/q′) is the Fermi level at which those charges tie. Levels are counted from the same method's conduction edge in the perfect cell, with its atoms at rest, so a negative one is in the gap and a positive one in the band. A site that has no such form, as one that traps nothing, has no value. From each method's conduction edge, 29 levels lay on average 0.57 eV higher in r²SCAN than in the RPA with G₀W₀'s edge, and 0.40 higher in HSE06 (19 and 14% of G₀W₀'s gap). DD-PBE0's and HISS's differed from the RPA's by 2 and 5% of it (root mean squares), though their gaps are 17% wider. In a larger sample r²SCAN's offset from the RPA was about 60% greater in Ga₂O₃ than in In-rich films, and HSE06's 35% (from seven and eight levels), so both probably understate a fall in levels with Ga. Shallow forms may ionise in a larger cell, and are commonest in films with little Ga. We found no measured thermodynamic level or formation energy of this defect in an amorphous film, so those and their trends with composition are unchecked. In crystalline ZnO, each method makes the vacancy deep, with no stable +1 charge, as is observed. Its filled level's depth there was 32% (1.0 eV) less than its absorption peak's energy in HSE06, which misses our bar of 0.8 eV, and 9 to 11% less in DD-PBE0 and HISS. With no bar set, 53 neutral vacancies' filled levels in amorphous InGaZnO₄ were compared with the mean optical depths of states in two sorts of transistor, which were put down to vacancies only by comparison with DFT. On average HSE06's were 17 and 31% too shallow, DD-PBE0's 36 and 13% too deep, and HISS's within 15%. HSE06's gap of amorphous InGaZnO₄ is 21% under measured ones, and DD-PBE0's and HISS's are 8 to 9% over."], "members": [{"member": "cell 1, site 103 (Zn4)", "r²SCAN": 0.43, "HSE06": 0.26, "DD-PBE0": -0.09, "HISS": 0.09, "HSE06, relaxed": 0.26}, {"member": "cell 1, site 131 (Zn4)", "r²SCAN": 0.88, "HSE06": 0.71, "DD-PBE0": 0.34}, {"member": "cell 1, site 80 (InGaZn)", "note": "Its trapped form is shallow in r²SCAN.", "r²SCAN": 0.29, "HSE06": 0.06, "DD-PBE0": -0.33, "HISS": -0.22, "HSE06, relaxed": 0.03}, {"member": "cell 1, site 83 (Ga2Zn)", "r²SCAN": 0.68, "HSE06": 0.54, "DD-PBE0": 0.18, "HISS": 0.37, "HSE06, relaxed": 0.51}, {"member": "cell 2, site 110 (Zn4)", "note": "Its defect led to a lower form of the cell.", "r²SCAN": 0.88, "HSE06": 0.68, "DD-PBE0": 0.31, "HISS": 0.41, "HSE06, relaxed": 0.66}, {"member": "cell 2, site 119 (In2Zn2)", "note": "Its trapped form is shallow in r²SCAN.", "r²SCAN": 0.52, "HSE06": 0.27, "DD-PBE0": -0.11, "HISS": -0.07, "HSE06, relaxed": 0.24}, {"member": "cell 2, site 146 (InGaZn)", "note": "Its defect led to a lower form of the cell.", "r²SCAN": 0.47, "HSE06": 0.27, "DD-PBE0": -0.09, "HISS": 0.07, "HSE06, relaxed": 0.25}, {"member": "cell 2, site 98 (InGaZn2)", "r²SCAN": 0.41, "HSE06": 0.21, "DD-PBE0": -0.16, "HISS": -0.05, "HSE06, relaxed": 0.19}, {"member": "cell 3, site 113 (GaZn3)", "r²SCAN": 0.1, "HSE06": -0.11, "DD-PBE0": -0.49, "HISS": -0.4, "HSE06, relaxed": -0.13}, {"member": "cell 3, site 128 (InZn3)", "r²SCAN": 0.03, "HSE06": -0.23, "DD-PBE0": -0.6, "HISS": -0.54, "HSE06, relaxed": -0.25}, {"member": "cell 3, site 145 (GaZn2)", "r²SCAN": 0.61, "HSE06": 0.4, "DD-PBE0": 0.03, "HISS": 0.17, "HSE06, relaxed": 0.36}, {"member": "cell 3, site 83 (InGaZn)", "r²SCAN": 0.56, "HSE06": 0.38, "DD-PBE0": 0.0, "HISS": 0.11, "HSE06, relaxed": 0.34}, {"member": "cell 4, site 118 (GaZn2)", "r²SCAN": 0.5, "HSE06": 0.3, "DD-PBE0": -0.08, "HISS": 0.03, "HSE06, relaxed": 0.28}, {"member": "cell 4, site 125 (InZn3)", "r²SCAN": 0.43, "HSE06": 0.25, "DD-PBE0": -0.13, "HISS": -0.05, "HSE06, relaxed": 0.23}, {"member": "cell 4, site 130 (InGaZn)", "note": "Its defect led to a lower form of the cell.", "r²SCAN": 0.07, "HSE06": -0.18, "DD-PBE0": -0.57, "HISS": -0.58, "HSE06, relaxed": -0.19}, {"member": "cell 4, site 133 (Zn4)", "r²SCAN": 0.38, "HSE06": 0.17, "DD-PBE0": -0.23, "HISS": -0.28, "HSE06, relaxed": 0.16}, {"member": "cell 5, site 107 (InGaZn2)", "r²SCAN": -0.01, "HSE06": -0.2, "DD-PBE0": -0.57, "HISS": -0.42, "HSE06, relaxed": -0.23}, {"member": "cell 5, site 79 (Zn3)", "HSE06": 0.26, "DD-PBE0": -0.11, "HISS": 0.01, "HSE06, relaxed": 0.24}, {"member": "cell 5, site 97 (GaZn2)", "r²SCAN": 0.3, "HSE06": 0.06, "DD-PBE0": -0.34, "HISS": -0.29}, {"member": "cell 5, site 98 (InZn3)", "r²SCAN": 0.21, "HSE06": -0.02, "DD-PBE0": -0.4, "HISS": -0.28, "HSE06, relaxed": -0.04}, {"member": "cell 6, site 102 (Zn4)", "r²SCAN": -0.04, "HSE06": -0.25, "DD-PBE0": -0.62, "HISS": -0.47, "HSE06, relaxed": -0.29}, {"member": "cell 6, site 108 (InZn2)", "r²SCAN": -0.1, "HSE06": -0.36, "DD-PBE0": -0.75, "HISS": -0.75, "HSE06, relaxed": -0.39}, {"member": "cell 6, site 118 (In2Zn2)", "r²SCAN": 0.53, "HSE06": 0.27, "DD-PBE0": -0.1, "HISS": 0.03, "HSE06, relaxed": 0.24}, {"member": "cell 6, site 94 (Ga2Zn2)", "r²SCAN": 0.66, "HSE06": 0.49, "DD-PBE0": 0.14, "HISS": 0.36, "HSE06, relaxed": 0.47}]}, {"quantity": "the level (+2/0) from the conduction edge with both charges at the chosen site, before any settling elsewhere, in eV", "methods_and_checks": ["Plane-wave PAW DFT, in periodic amorphous cells of about 72 metal atoms that a learned potential quenched and r²SCAN relaxed. r²SCAN found the structures, and the hybrids are single points there. DD-PBE0 has 1/ε∞ of exact exchange, and HISS is a double range-separated hybrid. \"HSE06, relaxed\" is no single point, but has each structure converged again in HSE06. At each charge DFT relaxed starting structures about the site, and for a full shell that stayed there a learned potential proposed more. The lowest form at the site was taken, which needn't be the lowest in the cell. Where hops were searched, it then settled, step by step, into any lower minimum that it reaches with its electrons kept, either over less than 0.2 eV or, if that minimum is no hop away, by a way no higher than its lowest hop. Values are for the settled form unless they say otherwise. A vacancy lies at that O site of the perfect film which is left over when all O are matched to those by the least movement, so it can move while trapped electrons stay on some of the same metals. An ionised one often settles at another site, and its main level then includes that move. Annealing, which wasn't done, would let an ionised one find lower sites and the glass close up further about it, and so raise its levels. A formation energy has the Fermi level at the conduction edge, counts O from ½O₂ and H from ½H₂ at rest, and has Kumagai and Oba's correction for a charge's images. A level (q/q′) is the Fermi level at which those charges tie. Levels are counted from the same method's conduction edge in the perfect cell, with its atoms at rest, so a negative one is in the gap and a positive one in the band. A site that has no such form, as one that traps nothing, has no value. From each method's conduction edge, 29 levels lay on average 0.57 eV higher in r²SCAN than in the RPA with G₀W₀'s edge, and 0.40 higher in HSE06 (19 and 14% of G₀W₀'s gap). DD-PBE0's and HISS's differed from the RPA's by 2 and 5% of it (root mean squares), though their gaps are 17% wider. In a larger sample r²SCAN's offset from the RPA was about 60% greater in Ga₂O₃ than in In-rich films, and HSE06's 35% (from seven and eight levels), so both probably understate a fall in levels with Ga. Shallow forms may ionise in a larger cell, and are commonest in films with little Ga. We found no measured thermodynamic level or formation energy of this defect in an amorphous film, so those and their trends with composition are unchecked. In crystalline ZnO, each method makes the vacancy deep, with no stable +1 charge, as is observed. Its filled level's depth there was 32% (1.0 eV) less than its absorption peak's energy in HSE06, which misses our bar of 0.8 eV, and 9 to 11% less in DD-PBE0 and HISS. With no bar set, 53 neutral vacancies' filled levels in amorphous InGaZnO₄ were compared with the mean optical depths of states in two sorts of transistor, which were put down to vacancies only by comparison with DFT. On average HSE06's were 17 and 31% too shallow, DD-PBE0's 36 and 13% too deep, and HISS's within 15%. HSE06's gap of amorphous InGaZnO₄ is 21% under measured ones, and DD-PBE0's and HISS's are 8 to 9% over."], "members": [{"member": "cell 1, site 103 (Zn4)", "r²SCAN": 0.08, "HSE06": -0.14, "DD-PBE0": -0.51, "HISS": -0.44, "HSE06, relaxed": -0.16}, {"member": "cell 1, site 131 (Zn4)", "r²SCAN": 0.22, "HSE06": 0.02, "DD-PBE0": -0.36, "HISS": -0.25, "HSE06, relaxed": -0.01}, {"member": "cell 1, site 80 (InGaZn)", "note": "Its trapped form is shallow in r²SCAN.", "r²SCAN": 0.31, "HSE06": 0.12, "DD-PBE0": -0.26, "HISS": -0.21, "HSE06, relaxed": 0.1}, {"member": "cell 1, site 83 (Ga2Zn)", "r²SCAN": 0.05, "HSE06": -0.14, "DD-PBE0": -0.52, "HISS": -0.44, "HSE06, relaxed": -0.16}, {"member": "cell 2, site 110 (Zn4)", "note": "Its defect led to a lower form of the cell.", "r²SCAN": -0.06, "HSE06": -0.3}, {"member": "cell 2, site 119 (In2Zn2)", "note": "Its trapped form is shallow in r²SCAN.", "r²SCAN": 0.23, "HSE06": 0.0, "DD-PBE0": -0.37, "HISS": -0.27, "HSE06, relaxed": -0.03}, {"member": "cell 2, site 146 (InGaZn)", "note": "Its defect led to a lower form of the cell.", "r²SCAN": 0.39, "HSE06": 0.16, "DD-PBE0": -0.21, "HISS": -0.14, "HSE06, relaxed": 0.14}, {"member": "cell 2, site 98 (InGaZn2)", "r²SCAN": 0.35, "HSE06": 0.11, "DD-PBE0": -0.27, "HISS": -0.18, "HSE06, relaxed": 0.1}, {"member": "cell 3, site 113 (GaZn3)", "r²SCAN": -0.16, "HSE06": -0.42, "DD-PBE0": -0.81, "HISS": -0.8}, {"member": "cell 3, site 128 (InZn3)", "r²SCAN": 0.08, "HSE06": -0.15, "DD-PBE0": -0.52, "HISS": -0.45, "HSE06, relaxed": -0.18}, {"member": "cell 3, site 145 (GaZn2)", "r²SCAN": -0.07, "DD-PBE0": -0.69, "HSE06, relaxed": -0.35}, {"member": "cell 3, site 83 (InGaZn)", "r²SCAN": 0.38, "HSE06": 0.24, "DD-PBE0": -0.12, "HISS": 0.07, "HSE06, relaxed": 0.21}, {"member": "cell 4, site 118 (GaZn2)", "r²SCAN": -0.07, "HSE06": -0.33, "DD-PBE0": -0.72, "HISS": -0.72, "HSE06, relaxed": -0.35}, {"member": "cell 4, site 125 (InZn3)", "r²SCAN": -0.09, "HSE06": -0.35, "DD-PBE0": -0.73, "HISS": -0.66, "HSE06, relaxed": -0.36}, {"member": "cell 4, site 130 (InGaZn)", "note": "Its defect led to a lower form of the cell.", "r²SCAN": -0.17, "HSE06": -0.41, "DD-PBE0": -0.79, "HISS": -0.68, "HSE06, relaxed": -0.43}, {"member": "cell 4, site 133 (Zn4)", "r²SCAN": 0.18, "HSE06": -0.03, "DD-PBE0": -0.44, "HISS": -0.5, "HSE06, relaxed": -0.05}, {"member": "cell 5, site 107 (InGaZn2)", "r²SCAN": 0.0, "HSE06": -0.21, "DD-PBE0": -0.58, "HISS": -0.48, "HSE06, relaxed": -0.22}, {"member": "cell 5, site 79 (Zn3)", "r²SCAN": 0.04, "HSE06": -0.19, "DD-PBE0": -0.56, "HISS": -0.45, "HSE06, relaxed": -0.21}, {"member": "cell 5, site 97 (GaZn2)", "r²SCAN": 0.1, "HSE06": -0.11, "DD-PBE0": -0.49, "HISS": -0.37, "HSE06, relaxed": -0.14}, {"member": "cell 5, site 98 (InZn3)", "r²SCAN": -0.22, "HSE06": -0.49, "DD-PBE0": -0.88, "HISS": -0.81, "HSE06, relaxed": -0.52}, {"member": "cell 6, site 102 (Zn4)", "r²SCAN": -0.57, "HSE06": -0.81, "DD-PBE0": -1.19, "HISS": -1.11, "HSE06, relaxed": -0.84}, {"member": "cell 6, site 108 (InZn2)", "r²SCAN": -0.1, "HSE06": -0.36, "DD-PBE0": -0.75, "HISS": -0.75, "HSE06, relaxed": -0.39}, {"member": "cell 6, site 118 (In2Zn2)", "r²SCAN": 0.12, "HSE06": -0.16, "HISS": -0.49, "HSE06, relaxed": -0.19}, {"member": "cell 6, site 94 (Ga2Zn2)", "r²SCAN": 0.08, "HSE06": -0.13, "DD-PBE0": -0.5, "HISS": -0.34, "HSE06, relaxed": -0.16}]}, {"quantity": "the formation energy at charge +2, in eV", "methods_and_checks": ["Plane-wave PAW DFT, in periodic amorphous cells of about 72 metal atoms that a learned potential quenched and r²SCAN relaxed. r²SCAN found the structures, and the hybrids are single points there. DD-PBE0 has 1/ε∞ of exact exchange, and HISS is a double range-separated hybrid. \"HSE06, relaxed\" is no single point, but has each structure converged again in HSE06. At each charge DFT relaxed starting structures about the site, and for a full shell that stayed there a learned potential proposed more. The lowest form at the site was taken, which needn't be the lowest in the cell. Where hops were searched, it then settled, step by step, into any lower minimum that it reaches with its electrons kept, either over less than 0.2 eV or, if that minimum is no hop away, by a way no higher than its lowest hop. Values are for the settled form unless they say otherwise. A vacancy lies at that O site of the perfect film which is left over when all O are matched to those by the least movement, so it can move while trapped electrons stay on some of the same metals. An ionised one often settles at another site, and its main level then includes that move. Annealing, which wasn't done, would let an ionised one find lower sites and the glass close up further about it, and so raise its levels. A formation energy has the Fermi level at the conduction edge, counts O from ½O₂ and H from ½H₂ at rest, and has Kumagai and Oba's correction for a charge's images. A level (q/q′) is the Fermi level at which those charges tie. Levels are counted from the same method's conduction edge in the perfect cell, with its atoms at rest, so a negative one is in the gap and a positive one in the band. A site that has no such form, as one that traps nothing, has no value. From each method's conduction edge, 29 levels lay on average 0.57 eV higher in r²SCAN than in the RPA with G₀W₀'s edge, and 0.40 higher in HSE06 (19 and 14% of G₀W₀'s gap). DD-PBE0's and HISS's differed from the RPA's by 2 and 5% of it (root mean squares), though their gaps are 17% wider. In a larger sample r²SCAN's offset from the RPA was about 60% greater in Ga₂O₃ than in In-rich films, and HSE06's 35% (from seven and eight levels), so both probably understate a fall in levels with Ga. Shallow forms may ionise in a larger cell, and are commonest in films with little Ga. We found no measured thermodynamic level or formation energy of this defect in an amorphous film, so those and their trends with composition are unchecked. In crystalline ZnO, each method makes the vacancy deep, with no stable +1 charge, as is observed. Its filled level's depth there was 32% (1.0 eV) less than its absorption peak's energy in HSE06, which misses our bar of 0.8 eV, and 9 to 11% less in DD-PBE0 and HISS. With no bar set, 53 neutral vacancies' filled levels in amorphous InGaZnO₄ were compared with the mean optical depths of states in two sorts of transistor, which were put down to vacancies only by comparison with DFT. On average HSE06's were 17 and 31% too shallow, DD-PBE0's 36 and 13% too deep, and HISS's within 15%. HSE06's gap of amorphous InGaZnO₄ is 21% under measured ones, and DD-PBE0's and HISS's are 8 to 9% over."], "members": [{"member": "cell 1, site 103 (Zn4)", "note": "Its own metals are InZn3.", "r²SCAN": 3.27, "HSE06": 3.51, "DD-PBE0": 4.32, "HISS": 4.51, "HSE06, relaxed": 3.54}, {"member": "cell 1, site 131 (Zn4)", "note": "Its own metals are GaZn3.", "r²SCAN": 2.7, "HSE06": 2.95, "DD-PBE0": 3.75, "HISS": 3.83, "HSE06, relaxed": 3.0}, {"member": "cell 1, site 80 (InGaZn)", "r²SCAN": 3.12, "HSE06": 3.37, "DD-PBE0": 4.2, "HISS": 4.55, "HSE06, relaxed": 3.39}, {"member": "cell 1, site 83 (Ga2Zn)", "note": "Its own metals are GaZn3.", "r²SCAN": 2.8, "HSE06": 3.02, "DD-PBE0": 3.83, "HISS": 4.03, "HSE06, relaxed": 3.06}, {"member": "cell 2, site 110 (Zn4)", "note": "Its own metals are InGaZn2. Its defect led to a lower form of the cell.", "r²SCAN": 2.01, "HSE06": 2.29, "DD-PBE0": 3.1, "HISS": 3.39, "HSE06, relaxed": 2.31}, {"member": "cell 2, site 119 (In2Zn2)", "r²SCAN": 3.03, "HSE06": 3.28, "DD-PBE0": 4.09, "HISS": 4.27, "HSE06, relaxed": 3.33}, {"member": "cell 2, site 146 (InGaZn)", "note": "Its defect led to a lower form of the cell.", "r²SCAN": 2.84, "HSE06": 3.11, "DD-PBE0": 3.91, "HISS": 4.14, "HSE06, relaxed": 3.14}, {"member": "cell 2, site 98 (InGaZn2)", "r²SCAN": 3.39, "HSE06": 3.66, "DD-PBE0": 4.47, "HISS": 4.68, "HSE06, relaxed": 3.67}, {"member": "cell 3, site 113 (GaZn3)", "note": "Its own metals are In2GaZn.", "r²SCAN": 2.94, "HSE06": 3.22, "DD-PBE0": 4.03, "HISS": 4.22, "HSE06, relaxed": 3.26}, {"member": "cell 3, site 128 (InZn3)", "r²SCAN": 3.47, "HSE06": 3.81, "DD-PBE0": 4.63, "HISS": 4.9, "HSE06, relaxed": 3.86}, {"member": "cell 3, site 145 (GaZn2)", "note": "Its own metals are Ga2Zn.", "r²SCAN": 2.53, "HSE06": 2.82, "DD-PBE0": 3.62, "HISS": 3.81, "HSE06, relaxed": 2.89}, {"member": "cell 3, site 83 (InGaZn)", "note": "Its own metals are InZn3.", "r²SCAN": 2.89, "HSE06": 3.21, "DD-PBE0": 4.04, "HISS": 4.3, "HSE06, relaxed": 3.27}, {"member": "cell 4, site 118 (GaZn2)", "note": "Its own metals are InZn3.", "r²SCAN": 3.05, "HSE06": 3.43, "DD-PBE0": 4.26, "HISS": 4.56, "HSE06, relaxed": 3.47}, {"member": "cell 4, site 125 (InZn3)", "r²SCAN": 3.79, "HSE06": 4.14, "DD-PBE0": 4.98, "HISS": 5.29, "HSE06, relaxed": 4.16}, {"member": "cell 4, site 130 (InGaZn)", "note": "Its defect led to a lower form of the cell.", "r²SCAN": 3.55, "HSE06": 3.83, "DD-PBE0": 4.66, "HISS": 4.94, "HSE06, relaxed": 3.87}, {"member": "cell 4, site 133 (Zn4)", "r²SCAN": 3.2, "HSE06": 3.5, "DD-PBE0": 4.35, "HISS": 4.73, "HSE06, relaxed": 3.54}, {"member": "cell 5, site 107 (InGaZn2)", "r²SCAN": 4.0, "HSE06": 4.26, "DD-PBE0": 5.08, "HISS": 5.3, "HSE06, relaxed": 4.27}, {"member": "cell 5, site 79 (Zn3)", "note": "Its own metals are GaZn3.", "r²SCAN": 3.21, "HSE06": 3.5, "DD-PBE0": 4.32, "HISS": 4.58, "HSE06, relaxed": 3.54}, {"member": "cell 5, site 97 (GaZn2)", "r²SCAN": 3.84, "HSE06": 4.14, "DD-PBE0": 4.95, "HISS": 5.12, "HSE06, relaxed": 4.2}, {"member": "cell 5, site 98 (InZn3)", "r²SCAN": 3.7, "HSE06": 4.06, "DD-PBE0": 4.9, "HISS": 5.22, "HSE06, relaxed": 4.12}, {"member": "cell 6, site 102 (Zn4)", "r²SCAN": 4.99, "HSE06": 5.39, "DD-PBE0": 6.22, "HISS": 6.51, "HSE06, relaxed": 5.42}, {"member": "cell 6, site 108 (InZn2)", "r²SCAN": 3.29, "HSE06": 3.61, "DD-PBE0": 4.43, "HISS": 4.74, "HSE06, relaxed": 3.67}, {"member": "cell 6, site 118 (In2Zn2)", "note": "Its own metals are GaZn3.", "r²SCAN": 2.11, "HSE06": 2.33, "DD-PBE0": 3.09, "HISS": 3.07, "HSE06, relaxed": 2.38}, {"member": "cell 6, site 94 (Ga2Zn2)", "note": "Its own metals are InGaZn2.", "r²SCAN": 2.37, "HSE06": 2.52, "DD-PBE0": 3.3, "HISS": 3.3, "HSE06, relaxed": 2.56}], "agreement": {"margin": 0.05, "all methods": {"on_each_member's_sign": {"agree": 24, "disagree": 0}, "on_each_pair's_order": {"agree": 250, "disagree": 7, "too_close_to_tell": 19}}, "HSE06 against r²SCAN": {"on_each_member's_sign": {"agree": 24, "disagree": 0}, "on_each_pair's_order": {"agree": 263, "disagree": 1, "too_close_to_tell": 12}, "mean_difference": 0.286, "mean_absolute_difference_as_percent_of_the_mean_size": 9.0, "mean_absolute_difference_in_changes_between_members_as_percent_of_their_mean_size": 8.8}, "DD-PBE0 against r²SCAN": {"on_each_member's_sign": {"agree": 24, "disagree": 0}, "on_each_pair's_order": {"agree": 261, "disagree": 1, "too_close_to_tell": 14}, "mean_difference": 1.1, "mean_absolute_difference_as_percent_of_the_mean_size": 34.7, "mean_absolute_difference_in_changes_between_members_as_percent_of_their_mean_size": 11.1}, "HISS against r²SCAN": {"on_each_member's_sign": {"agree": 24, "disagree": 0}, "on_each_pair's_order": {"agree": 251, "disagree": 6, "too_close_to_tell": 19}, "mean_difference": 1.33, "mean_absolute_difference_as_percent_of_the_mean_size": 41.9, "mean_absolute_difference_in_changes_between_members_as_percent_of_their_mean_size": 24.8}, "HSE06, relaxed against r²SCAN": {"on_each_member's_sign": {"agree": 24, "disagree": 0}, "on_each_pair's_order": {"agree": 263, "disagree": 1, "too_close_to_tell": 12}, "mean_difference": 0.326, "mean_absolute_difference_as_percent_of_the_mean_size": 10.3, "mean_absolute_difference_in_changes_between_members_as_percent_of_their_mean_size": 9.6}}}, {"quantity": "the formation energy at charge 0, in eV", "methods_and_checks": ["Plane-wave PAW DFT, in periodic amorphous cells of about 72 metal atoms that a learned potential quenched and r²SCAN relaxed. r²SCAN found the structures, and the hybrids are single points there. DD-PBE0 has 1/ε∞ of exact exchange, and HISS is a double range-separated hybrid. \"HSE06, relaxed\" is no single point, but has each structure converged again in HSE06. At each charge DFT relaxed starting structures about the site, and for a full shell that stayed there a learned potential proposed more. The lowest form at the site was taken, which needn't be the lowest in the cell. Where hops were searched, it then settled, step by step, into any lower minimum that it reaches with its electrons kept, either over less than 0.2 eV or, if that minimum is no hop away, by a way no higher than its lowest hop. Values are for the settled form unless they say otherwise. A vacancy lies at that O site of the perfect film which is left over when all O are matched to those by the least movement, so it can move while trapped electrons stay on some of the same metals. An ionised one often settles at another site, and its main level then includes that move. Annealing, which wasn't done, would let an ionised one find lower sites and the glass close up further about it, and so raise its levels. A formation energy has the Fermi level at the conduction edge, counts O from ½O₂ and H from ½H₂ at rest, and has Kumagai and Oba's correction for a charge's images. A level (q/q′) is the Fermi level at which those charges tie. Levels are counted from the same method's conduction edge in the perfect cell, with its atoms at rest, so a negative one is in the gap and a positive one in the band. A site that has no such form, as one that traps nothing, has no value. From each method's conduction edge, 29 levels lay on average 0.57 eV higher in r²SCAN than in the RPA with G₀W₀'s edge, and 0.40 higher in HSE06 (19 and 14% of G₀W₀'s gap). DD-PBE0's and HISS's differed from the RPA's by 2 and 5% of it (root mean squares), though their gaps are 17% wider. In a larger sample r²SCAN's offset from the RPA was about 60% greater in Ga₂O₃ than in In-rich films, and HSE06's 35% (from seven and eight levels), so both probably understate a fall in levels with Ga. Shallow forms may ionise in a larger cell, and are commonest in films with little Ga. We found no measured thermodynamic level or formation energy of this defect in an amorphous film, so those and their trends with composition are unchecked. In crystalline ZnO, each method makes the vacancy deep, with no stable +1 charge, as is observed. Its filled level's depth there was 32% (1.0 eV) less than its absorption peak's energy in HSE06, which misses our bar of 0.8 eV, and 9 to 11% less in DD-PBE0 and HISS. With no bar set, 53 neutral vacancies' filled levels in amorphous InGaZnO₄ were compared with the mean optical depths of states in two sorts of transistor, which were put down to vacancies only by comparison with DFT. On average HSE06's were 17 and 31% too shallow, DD-PBE0's 36 and 13% too deep, and HISS's within 15%. HSE06's gap of amorphous InGaZnO₄ is 21% under measured ones, and DD-PBE0's and HISS's are 8 to 9% over."], "members": [{"member": "cell 1, site 103 (Zn4)", "r²SCAN": 3.98, "HSE06": 3.83, "DD-PBE0": 3.9, "HISS": 4.3, "HSE06, relaxed": 3.82}, {"member": "cell 1, site 131 (Zn4)", "r²SCAN": 3.8, "HSE06": 3.65, "DD-PBE0": 3.71, "HISS": 4.1, "HSE06, relaxed": 3.64}, {"member": "cell 1, site 80 (InGaZn)", "note": "Its trapped form is shallow in r²SCAN.", "r²SCAN": 3.75, "HSE06": 3.6, "DD-PBE0": 3.69, "HISS": 4.13, "HSE06, relaxed": 3.58}, {"member": "cell 1, site 83 (Ga2Zn)", "r²SCAN": 4.15, "HSE06": 4.1, "DD-PBE0": 4.18, "HISS": 4.76, "HSE06, relaxed": 4.09}, {"member": "cell 2, site 110 (Zn4)", "note": "Its defect led to a lower form of the cell.", "r²SCAN": 3.78, "HSE06": 3.65, "DD-PBE0": 3.72, "HISS": 4.21, "HSE06, relaxed": 3.63}, {"member": "cell 2, site 119 (In2Zn2)", "note": "Its trapped form is shallow in r²SCAN.", "r²SCAN": 3.48, "HSE06": 3.28, "DD-PBE0": 3.35, "HISS": 3.73, "HSE06, relaxed": 3.27}, {"member": "cell 2, site 146 (InGaZn)", "note": "Its defect led to a lower form of the cell.", "r²SCAN": 3.62, "HSE06": 3.43, "DD-PBE0": 3.48, "HISS": 3.86, "HSE06, relaxed": 3.43}, {"member": "cell 2, site 98 (InGaZn2)", "r²SCAN": 4.1, "HSE06": 3.88, "DD-PBE0": 3.93, "HISS": 4.31, "HSE06, relaxed": 3.88}, {"member": "cell 3, site 113 (GaZn3)", "r²SCAN": 3.14, "HSE06": 3.0, "DD-PBE0": 3.06, "HISS": 3.42, "HSE06, relaxed": 3.0}, {"member": "cell 3, site 128 (InZn3)", "r²SCAN": 3.63, "HSE06": 3.52, "DD-PBE0": 3.58, "HISS": 4.0, "HSE06, relaxed": 3.51}, {"member": "cell 3, site 145 (GaZn2)", "r²SCAN": 3.75, "HSE06": 3.62, "DD-PBE0": 3.69, "HISS": 4.15, "HSE06, relaxed": 3.61}, {"member": "cell 3, site 83 (InGaZn)", "r²SCAN": 4.0, "HSE06": 3.96, "DD-PBE0": 4.05, "HISS": 4.52, "HSE06, relaxed": 3.96}, {"member": "cell 4, site 118 (GaZn2)", "r²SCAN": 3.85, "HSE06": 3.77, "DD-PBE0": 3.83, "HISS": 4.28, "HSE06, relaxed": 3.76}, {"member": "cell 4, site 125 (InZn3)", "r²SCAN": 3.61, "HSE06": 3.45, "DD-PBE0": 3.51, "HISS": 3.96, "HSE06, relaxed": 3.44}, {"member": "cell 4, site 130 (InGaZn)", "note": "Its defect led to a lower form of the cell.", "r²SCAN": 3.21, "HSE06": 3.01, "DD-PBE0": 3.07, "HISS": 3.57, "HSE06, relaxed": 3.01}, {"member": "cell 4, site 133 (Zn4)", "r²SCAN": 3.56, "HSE06": 3.45, "DD-PBE0": 3.48, "HISS": 3.73, "HSE06, relaxed": 3.44}, {"member": "cell 5, site 107 (InGaZn2)", "r²SCAN": 4.0, "HSE06": 3.84, "DD-PBE0": 3.91, "HISS": 4.35, "HSE06, relaxed": 3.84}, {"member": "cell 5, site 79 (Zn3)", "r²SCAN": 3.63, "HSE06": 3.48, "DD-PBE0": 3.55, "HISS": 3.98, "HSE06, relaxed": 3.47}, {"member": "cell 5, site 97 (GaZn2)", "r²SCAN": 4.04, "HSE06": 3.92, "DD-PBE0": 3.97, "HISS": 4.38, "HSE06, relaxed": 3.91}, {"member": "cell 5, site 98 (InZn3)", "r²SCAN": 3.25, "HSE06": 3.08, "DD-PBE0": 3.15, "HISS": 3.6, "HSE06, relaxed": 3.08}, {"member": "cell 6, site 102 (Zn4)", "r²SCAN": 3.86, "HSE06": 3.77, "DD-PBE0": 3.83, "HISS": 4.3, "HSE06, relaxed": 3.75}, {"member": "cell 6, site 108 (InZn2)", "r²SCAN": 3.09, "HSE06": 2.89, "DD-PBE0": 2.93, "HISS": 3.23, "HSE06, relaxed": 2.89}, {"member": "cell 6, site 118 (In2Zn2)", "r²SCAN": 3.16, "HSE06": 2.86, "DD-PBE0": 2.89, "HISS": 3.13, "HSE06, relaxed": 2.86}, {"member": "cell 6, site 94 (Ga2Zn2)", "r²SCAN": 3.68, "HSE06": 3.5, "DD-PBE0": 3.57, "HISS": 4.02, "HSE06, relaxed": 3.5}], "agreement": {"margin": 0.05, "all methods": {"on_each_member's_sign": {"agree": 24, "disagree": 0}, "on_each_pair's_order": {"agree": 233, "disagree": 3, "too_close_to_tell": 40}}, "HSE06 against r²SCAN": {"on_each_member's_sign": {"agree": 24, "disagree": 0}, "on_each_pair's_order": {"agree": 239, "disagree": 1, "too_close_to_tell": 36}, "mean_difference": -0.149, "mean_absolute_difference_as_percent_of_the_mean_size": 4.1, "mean_absolute_difference_in_changes_between_members_as_percent_of_their_mean_size": 17.4}, "DD-PBE0 against r²SCAN": {"on_each_member's_sign": {"agree": 24, "disagree": 0}, "on_each_pair's_order": {"agree": 242, "disagree": 1, "too_close_to_tell": 33}, "mean_difference": -0.0871, "mean_absolute_difference_as_percent_of_the_mean_size": 2.6, "mean_absolute_difference_in_changes_between_members_as_percent_of_their_mean_size": 19.5}, "HISS against r²SCAN": {"on_each_member's_sign": {"agree": 24, "disagree": 0}, "on_each_pair's_order": {"agree": 238, "disagree": 3, "too_close_to_tell": 35}, "mean_difference": 0.329, "mean_absolute_difference_as_percent_of_the_mean_size": 9.0, "mean_absolute_difference_in_changes_between_members_as_percent_of_their_mean_size": 38.3}, "HSE06, relaxed against r²SCAN": {"on_each_member's_sign": {"agree": 24, "disagree": 0}, "on_each_pair's_order": {"agree": 242, "disagree": 1, "too_close_to_tell": 33}, "mean_difference": -0.156, "mean_absolute_difference_as_percent_of_the_mean_size": 4.3, "mean_absolute_difference_in_changes_between_members_as_percent_of_their_mean_size": 16.3}}}, {"quantity": "the barrier of the lowest hop found at charge +2 (the vacancy moves), in eV", "methods_and_checks": ["Plane-wave PAW DFT, in periodic amorphous cells of about 72 metal atoms that a learned potential quenched and r²SCAN relaxed. r²SCAN found the structures, and the hybrids are single points there. DD-PBE0 has 1/ε∞ of exact exchange, and HISS is a double range-separated hybrid. \"HSE06, relaxed\" is no single point, but has each structure converged again in HSE06. At each charge DFT relaxed starting structures about the site, and for a full shell that stayed there a learned potential proposed more. The lowest form at the site was taken, which needn't be the lowest in the cell. Where hops were searched, it then settled, step by step, into any lower minimum that it reaches with its electrons kept, either over less than 0.2 eV or, if that minimum is no hop away, by a way no higher than its lowest hop. Values are for the settled form unless they say otherwise. A vacancy lies at that O site of the perfect film which is left over when all O are matched to those by the least movement, so it can move while trapped electrons stay on some of the same metals. An ionised one often settles at another site, and its main level then includes that move. Annealing, which wasn't done, would let an ionised one find lower sites and the glass close up further about it, and so raise its levels. A hop moves an O or H by over 1.5 Å to another site, or changes what an H is bonded to. It keeps any trapped electrons at every minimum and saddle on its way, and in r²SCAN has a barrier back of at least 0.15 eV. Its barrier is r²SCAN's highest saddle over the start, with no zero-point energy or correction for images. Where it has several, those within 0.1 eV of that one were tested too, and some lower ones, as where its prefactor is large. Its rate adds the waiting time over any of them that lengthens the wait by a quarter or more in some method. An untested one may still be the slowest. A rate is along that one way, and counts no time in any minimum but the start. A hop's end may fall further. A single hop may be undone, so these aren't the activation energies of diffusion. A hop is a site's lowest of its sort in r²SCAN, even where the defect would sooner ionise. A site has no value where none of that sort was converged, and may have none where its search suggests a lower one, so those that have one needn't be typical. Nor has it one in a method in which the hop is shallow, with a filled level at its start or a counted saddle over the conduction edge or within 0.3 eV of it. Against the RPA at the same structures, 36 barriers of defects with H were on average 12% lower in r²SCAN, and 7 to 8% in HSE06 and DD-PBE0, while HISS's scattered by 12%. For 24 of bare vacancies, the root mean square difference was 5% in HSE06 and DD-PBE0, 10% in r²SCAN and 14% in HISS. Converged again in cells eight times as large, in r²SCAN at the lower cutoff, 61 barriers moved by 0.10 eV (root mean square; 12% of their mean), and most where the defect rearranges the film widely. Nine more had saddles whose filled level lay over r²SCAN's conduction edge or within 0.3 eV of it, and at least four of those ionised. Even with their electrons kept at the defect, the nine fell by 25% on average (17% in HSE06 at those structures), and two by over 75%. We found no measured barrier or rate that is known to be this defect's, so these values are unchecked. Models of films' anneals and transistors' drift that were built on like calculations have missed their tests against measurements."], "members": [{"member": "cell 1, site 103 (Zn4)", "note": "Its own metals are InZn3.", "r²SCAN": 0.33, "HSE06": 0.3, "DD-PBE0": 0.3, "HISS": 0.3, "HSE06, relaxed": 0.3}, {"member": "cell 1, site 131 (Zn4)", "note": "Its own metals are GaZn3.", "r²SCAN": 0.87, "HSE06": 0.93, "DD-PBE0": 0.94, "HISS": 1.07, "HSE06, relaxed": 0.92}, {"member": "cell 1, site 80 (InGaZn)", "r²SCAN": 0.31, "HSE06": 0.39, "DD-PBE0": 0.4, "HSE06, relaxed": 0.4}, {"member": "cell 1, site 83 (Ga2Zn)", "note": "Its own metals are GaZn3.", "r²SCAN": 0.7, "HSE06": 0.85, "DD-PBE0": 0.87, "HISS": 1.03, "HSE06, relaxed": 0.82}, {"member": "cell 2, site 110 (Zn4)", "note": "Its own metals are InGaZn2. Its defect led to a lower form of the cell.", "r²SCAN": 1.2, "HSE06": 1.26, "DD-PBE0": 1.28, "HISS": 1.37}, {"member": "cell 2, site 119 (In2Zn2)", "r²SCAN": 0.68, "HSE06": 0.75, "DD-PBE0": 0.77, "HISS": 0.87, "HSE06, relaxed": 0.74}, {"member": "cell 2, site 146 (InGaZn)", "note": "Its defect led to a lower form of the cell.", "r²SCAN": 0.74, "HSE06": 0.88, "DD-PBE0": 0.92, "HISS": 1.12, "HSE06, relaxed": 0.89}, {"member": "cell 2, site 98 (InGaZn2)", "r²SCAN": 0.51, "HSE06": 0.54, "HISS": 0.59}, {"member": "cell 3, site 113 (GaZn3)", "note": "Its own metals are In2GaZn.", "HSE06": 0.41, "DD-PBE0": 0.41, "HISS": 0.42}, {"member": "cell 3, site 128 (InZn3)", "r²SCAN": 0.4, "HSE06": 0.44, "HISS": 0.54, "HSE06, relaxed": 0.44}, {"member": "cell 3, site 145 (GaZn2)", "note": "Its own metals are Ga2Zn.", "r²SCAN": 1.49, "HSE06": 1.44, "DD-PBE0": 1.44, "HISS": 1.41, "HSE06, relaxed": 1.43}, {"member": "cell 3, site 83 (InGaZn)", "note": "Its own metals are InZn3.", "r²SCAN": 0.44, "DD-PBE0": 0.47, "HISS": 0.51}, {"member": "cell 4, site 118 (GaZn2)", "note": "Its own metals are InZn3.", "r²SCAN": 0.74, "HSE06": 0.7, "DD-PBE0": 0.7, "HISS": 0.68, "HSE06, relaxed": 0.7}, {"member": "cell 4, site 125 (InZn3)", "r²SCAN": 0.3, "HSE06": 0.31, "DD-PBE0": 0.31, "HISS": 0.29, "HSE06, relaxed": 0.33}, {"member": "cell 4, site 130 (InGaZn)", "note": "Its defect led to a lower form of the cell.", "r²SCAN": 0.41, "HSE06": 0.41, "DD-PBE0": 0.44, "HISS": 0.54, "HSE06, relaxed": 0.4}, {"member": "cell 4, site 133 (Zn4)", "r²SCAN": 0.27, "HSE06": 0.31, "DD-PBE0": 0.3, "HISS": 0.26, "HSE06, relaxed": 0.31}, {"member": "cell 5, site 107 (InGaZn2)", "r²SCAN": 0.64, "HSE06": 0.73, "DD-PBE0": 0.75, "HISS": 0.82, "HSE06, relaxed": 0.74}, {"member": "cell 5, site 79 (Zn3)", "note": "Its own metals are GaZn3.", "r²SCAN": 0.47, "HSE06": 0.53, "DD-PBE0": 0.53, "HISS": 0.57, "HSE06, relaxed": 0.53}, {"member": "cell 5, site 97 (GaZn2)", "r²SCAN": 0.53, "HSE06": 0.56, "DD-PBE0": 0.59, "HISS": 0.7, "HSE06, relaxed": 0.56}, {"member": "cell 5, site 98 (InZn3)", "r²SCAN": 0.47, "HSE06": 0.52, "DD-PBE0": 0.53, "HISS": 0.63, "HSE06, relaxed": 0.52}, {"member": "cell 6, site 102 (Zn4)", "r²SCAN": 0.3, "HSE06": 0.31, "HISS": 0.36, "HSE06, relaxed": 0.31}, {"member": "cell 6, site 108 (InZn2)", "r²SCAN": 0.4, "HSE06": 0.37, "DD-PBE0": 0.36, "HISS": 0.31, "HSE06, relaxed": 0.37}, {"member": "cell 6, site 118 (In2Zn2)", "note": "Its own metals are GaZn3.", "r²SCAN": 0.49, "HSE06": 0.47, "DD-PBE0": 0.49, "HISS": 0.54, "HSE06, relaxed": 0.48}, {"member": "cell 6, site 94 (Ga2Zn2)", "note": "Its own metals are InGaZn2.", "r²SCAN": 0.5, "DD-PBE0": 0.7, "HISS": 0.93, "HSE06, relaxed": 0.66}]}, {"quantity": "the barrier of the lowest hop found at charge 0 (the vacancy moves), in eV", "methods_and_checks": ["Plane-wave PAW DFT, in periodic amorphous cells of about 72 metal atoms that a learned potential quenched and r²SCAN relaxed. r²SCAN found the structures, and the hybrids are single points there. DD-PBE0 has 1/ε∞ of exact exchange, and HISS is a double range-separated hybrid. \"HSE06, relaxed\" is no single point, but has each structure converged again in HSE06. At each charge DFT relaxed starting structures about the site, and for a full shell that stayed there a learned potential proposed more. The lowest form at the site was taken, which needn't be the lowest in the cell. Where hops were searched, it then settled, step by step, into any lower minimum that it reaches with its electrons kept, either over less than 0.2 eV or, if that minimum is no hop away, by a way no higher than its lowest hop. Values are for the settled form unless they say otherwise. A vacancy lies at that O site of the perfect film which is left over when all O are matched to those by the least movement, so it can move while trapped electrons stay on some of the same metals. An ionised one often settles at another site, and its main level then includes that move. Annealing, which wasn't done, would let an ionised one find lower sites and the glass close up further about it, and so raise its levels. A hop moves an O or H by over 1.5 Å to another site, or changes what an H is bonded to. It keeps any trapped electrons at every minimum and saddle on its way, and in r²SCAN has a barrier back of at least 0.15 eV. Its barrier is r²SCAN's highest saddle over the start, with no zero-point energy or correction for images. Where it has several, those within 0.1 eV of that one were tested too, and some lower ones, as where its prefactor is large. Its rate adds the waiting time over any of them that lengthens the wait by a quarter or more in some method. An untested one may still be the slowest. A rate is along that one way, and counts no time in any minimum but the start. A hop's end may fall further. A single hop may be undone, so these aren't the activation energies of diffusion. A hop is a site's lowest of its sort in r²SCAN, even where the defect would sooner ionise. A site has no value where none of that sort was converged, and may have none where its search suggests a lower one, so those that have one needn't be typical. Nor has it one in a method in which the hop is shallow, with a filled level at its start or a counted saddle over the conduction edge or within 0.3 eV of it. Against the RPA at the same structures, 36 barriers of defects with H were on average 12% lower in r²SCAN, and 7 to 8% in HSE06 and DD-PBE0, while HISS's scattered by 12%. For 24 of bare vacancies, the root mean square difference was 5% in HSE06 and DD-PBE0, 10% in r²SCAN and 14% in HISS. Converged again in cells eight times as large, in r²SCAN at the lower cutoff, 61 barriers moved by 0.10 eV (root mean square; 12% of their mean), and most where the defect rearranges the film widely. Nine more had saddles whose filled level lay over r²SCAN's conduction edge or within 0.3 eV of it, and at least four of those ionised. Even with their electrons kept at the defect, the nine fell by 25% on average (17% in HSE06 at those structures), and two by over 75%. We found no measured barrier or rate that is known to be this defect's, so these values are unchecked. Models of films' anneals and transistors' drift that were built on like calculations have missed their tests against measurements."], "members": [{"member": "cell 1, site 103 (Zn4)", "note": "In r²SCAN it would probably ionise first.", "DD-PBE0": 1.59, "HISS": 1.88, "HSE06, relaxed": 1.46}, {"member": "cell 1, site 131 (Zn4)", "note": "In r²SCAN it would probably ionise first.", "HSE06": 1.49, "DD-PBE0": 1.55, "HISS": 1.73}, {"member": "cell 1, site 80 (InGaZn)", "note": "In r²SCAN it would probably ionise first.", "DD-PBE0": 1.78}, {"member": "cell 2, site 146 (InGaZn)", "note": "Its defect led to a lower form of the cell. In r²SCAN it would probably ionise first.", "DD-PBE0": 2.55}, {"member": "cell 2, site 98 (InGaZn2)", "note": "In r²SCAN it would probably ionise first.", "HSE06": 2.0, "DD-PBE0": 2.1, "HISS": 2.41, "HSE06, relaxed": 2.0}, {"member": "cell 3, site 113 (GaZn3)", "note": "In r²SCAN it would probably ionise first.", "r²SCAN": 1.74, "HSE06": 1.74, "DD-PBE0": 1.75, "HISS": 1.89, "HSE06, relaxed": 1.73}, {"member": "cell 3, site 128 (InZn3)", "note": "In r²SCAN it would probably ionise first.", "HSE06": 1.87, "DD-PBE0": 1.94, "HISS": 2.18}, {"member": "cell 3, site 145 (GaZn2)", "note": "In r²SCAN it would probably ionise first.", "DD-PBE0": 2.3, "HISS": 2.66}, {"member": "cell 3, site 83 (InGaZn)", "note": "In r²SCAN it would probably ionise first.", "DD-PBE0": 1.28, "HISS": 1.45}, {"member": "cell 4, site 118 (GaZn2)", "note": "In r²SCAN it would probably ionise first.", "r²SCAN": 1.5, "HSE06": 1.57, "DD-PBE0": 1.61, "HISS": 1.75, "HSE06, relaxed": 1.57}, {"member": "cell 4, site 125 (InZn3)", "note": "In r²SCAN it would probably ionise first.", "DD-PBE0": 2.91, "HISS": 3.2}, {"member": "cell 4, site 130 (InGaZn)", "note": "Its defect led to a lower form of the cell. In r²SCAN it would probably ionise first.", "DD-PBE0": 2.08, "HISS": 2.36}, {"member": "cell 5, site 107 (InGaZn2)", "note": "In r²SCAN it would probably ionise first.", "DD-PBE0": 1.65}, {"member": "cell 5, site 79 (Zn3)", "note": "In r²SCAN it would probably ionise first.", "DD-PBE0": 2.71}, {"member": "cell 5, site 97 (GaZn2)", "note": "In r²SCAN it would probably ionise first.", "HSE06": 1.66, "DD-PBE0": 1.71, "HISS": 1.94, "HSE06, relaxed": 1.66}, {"member": "cell 5, site 98 (InZn3)", "note": "In r²SCAN it would probably ionise first.", "r²SCAN": 1.92, "HSE06": 2.15, "DD-PBE0": 2.21, "HISS": 2.41, "HSE06, relaxed": 2.12}, {"member": "cell 6, site 102 (Zn4)", "note": "In r²SCAN it would probably ionise first.", "HSE06": 2.38, "DD-PBE0": 2.46, "HISS": 2.82}, {"member": "cell 6, site 108 (InZn2)", "note": "In r²SCAN it would probably ionise first.", "DD-PBE0": 1.72}, {"member": "cell 6, site 94 (Ga2Zn2)", "note": "In r²SCAN it would probably ionise first.", "HSE06": 2.07, "DD-PBE0": 2.08, "HISS": 2.13, "HSE06, relaxed": 2.05}], "agreement": {"margin": 0.05, "all methods": {"on_each_member's_sign": {"agree": 14, "disagree": 0}, "on_each_pair's_order": {"agree": 80, "disagree": 2, "too_close_to_tell": 9}}, "HISS against DD-PBE0": {"on_each_member's_sign": {"agree": 14, "disagree": 0}, "on_each_pair's_order": {"agree": 80, "disagree": 0, "too_close_to_tell": 11}, "mean_difference": 0.231, "mean_absolute_difference_as_percent_of_the_mean_size": 11.8, "mean_absolute_difference_in_changes_between_members_as_percent_of_their_mean_size": 21.4}, "HSE06 against DD-PBE0": {"on_each_member's_sign": {"agree": 9, "disagree": 0}, "on_each_pair's_order": {"agree": 34, "disagree": 0, "too_close_to_tell": 2}, "mean_difference": -0.0533, "mean_absolute_difference_as_percent_of_the_mean_size": 2.8, "mean_absolute_difference_in_changes_between_members_as_percent_of_their_mean_size": 9.8}, "HSE06, relaxed against DD-PBE0": {"on_each_member's_sign": {"agree": 7, "disagree": 0}, "on_each_pair's_order": {"agree": 18, "disagree": 0, "too_close_to_tell": 3}, "mean_difference": -0.0657, "mean_absolute_difference_as_percent_of_the_mean_size": 3.5, "mean_absolute_difference_in_changes_between_members_as_percent_of_their_mean_size": 16.2}, "r²SCAN against DD-PBE0": {"on_each_member's_sign": {"agree": 3, "disagree": 0}, "on_each_pair's_order": {"agree": 3, "disagree": 0}, "mean_difference": -0.137, "mean_absolute_difference_as_percent_of_the_mean_size": 7.4, "mean_absolute_difference_in_changes_between_members_as_percent_of_their_mean_size": 46.7}}}]}